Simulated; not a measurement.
{"formula": "Nd3Au6Sn5", "space_group": "Pmmn", "property": "relaxed structure and formation energy", "method": {"name": "r²SCAN", "program": "our DFT code", "known_error": "On compounds of trivalent lanthanides with 4f in the core in our tests, it missed measured volumes by 1.5% and five formation enthalpies by 0.1 eV per atom on average. Its competing phases and elements may have used any of our builds. Put on one zero, their energies agreed within 0.13 meV per atom in nine of ten, but about one magnetic run in fifty ended in another state."}, "notes": ["A learned potential took the relaxation's first steps, and DFT finished it. No distortion of lower symmetry was looked for, except any that an order of spins or orbitals brings, so the crystal may be unstable against one.", "The values with spin–orbit coupling rest on a further run, with no atom moved. All the others leave it out. The coupling's change in the states at the Fermi level is from a coarse mesh of k-points, which in our tests left it up to 0.06 per eV per atom off.", "The hull is built from a list of measured and predicted phases of these elements, in the same method. Most of those were relaxed by a learned potential and then loosely by DFT, which in a few left the potential's cell as it was.", "The states at the Fermi level are averaged over about 0.1 eV.", "A label such as Nd1 counts that element's sites, in the structure's order.", "The formation energy is relative to double hcp Nd, fcc Au and grey Sn.", "Our list of phases has no other structure of this formula, so none was compared.", "Nd is calculated as trivalent, with its 4f electrons held in the core, so their moment and levels are left out. Its PAW file is pslibrary's, regenerated with an added f projector that was set by agreement with VASP.", "Holding 4f in the core leaves false steps in formation energy from one lanthanide to the next. The energy above the hull mostly cancels these steps. r²SCAN puts grey tin, the reference for Sn, about 0.1 eV per atom too far below white tin, the metal (against the real difference in Mehl et al., arXiv:2010.07168). So a metal's formation energy can be about 0.1 eV too high for each Sn atom, as our fit to measured intermetallics also finds, with a wide scatter. That changes its energy above the hull only where elemental Sn is a competing phase. A frozen 4f shell overstates the lanthanides' contraction.", "Its values with spin–orbit coupling are our DFT code's without it, plus the changes that VASP finds in r²SCAN, since our DFT code can't add it with our PAW files that hold 4f electrons in the core."], "structure": {"origin_choice": 2, "cell": {"a": 4.556, "b": 13.524, "c": 10.473}, "sites": [["Nd", "2a", 0.25, 0.25, 0.2442], ["Nd", "4e", 0.25, 0.5684, 0.2448], ["Au", "2b", 0.25, 0.75, 0.0392], ["Au", "2b", 0.25, 0.75, 0.448], ["Au", "4e", 0.25, 0.1031, 0.9773], ["Au", "4e", 0.25, 0.584, 0.6223], ["Sn", "2a", 0.25, 0.25, 0.7795], ["Sn", "4e", 0.25, 0.1117, 0.5227], ["Sn", "4e", 0.25, 0.588, 0.8766]], "relaxed_in": "r²SCAN", "before_relaxation": {"source": "a calculated one from the Materials Project", "space_group": "Pmmn", "origin_choice": 2, "cell": {"a": 4.617, "b": 13.769, "c": 10.369}, "sites": [["Nd", "2a", 0.25, 0.25, 0.2443], ["Nd", "4e", 0.25, 0.5628, 0.2453], ["Au", "2b", 0.25, 0.75, 0.0393], ["Au", "2b", 0.25, 0.75, 0.4354], ["Au", "4e", 0.25, 0.1066, 0.9742], ["Au", "4e", 0.25, 0.591, 0.6215], ["Sn", "2a", 0.25, 0.25, 0.7708], ["Sn", "4e", 0.25, 0.1068, 0.5239], ["Sn", "4e", 0.25, 0.5869, 0.8801]]}}, "values": {"formation_energy_eV_per_atom": -0.656, "energy_above_hull_meV_per_atom": 6, "band_gap_eV": 0.0, "states_at_fermi_level_per_eV_per_atom": 0.35, "unenhanced_sommerfeld_coefficient_mJ_per_K2_per_mol_of_atoms": 0.82, "density_g_per_cm3": 11.36, "volume_Å3_per_atom": 23.05, "magnetic_order_without_4f_moments": "none", "formation_energy_with_spin_orbit_eV_per_atom": -0.651, "band_gap_with_spin_orbit_eV": 0.0, "states_at_fermi_level_with_spin_orbit_per_eV_per_atom": 0.35, "dimensions_of_bonding": 3, "is_polar": false, "nearest_neighbours_Å": {"Au–Sn": 2.66, "Au–Au": 2.89, "Nd–Au": 3.25, "Nd–Sn": 3.36}, "neighbours": {"Nd1": "6 Sn (4 at 3.40 and 2 at 3.47 Å) and 8 Au (2 at 3.43, 4 at 3.49 and 2 at 3.74 Å)", "Nd2": "7 Au at 3.25 to 3.64 Å and 8 Sn (6 at 3.36 to 3.39 and 2 at 3.80 to 3.87 Å)", "Au1": "4 Sn (2 at 2.78 and 2 at 2.97 Å), 4 Au at 3.03 Å and 4 Nd (2 at 3.27 and 2 at 3.74 Å)", "Au2": "2 Au at 2.89 Å, 6 Sn (4 at 2.96 and 2 at 3.30 Å) and 2 Nd at 3.25 Å", "Au3": "4 Sn (2 at 2.75, 1 at 2.79 and 1 at 2.87 Å), 2 Au at 3.03 Å and 4 Nd (2 at 3.29, 1 at 3.43 and 1 at 3.64 Å) [2 more Au at 3.63 Å]", "Au4": "4 Sn (1 at 2.66, 2 at 2.76 and 1 at 2.84 Å), 1 Au at 2.89 Å and 4 Nd (2 at 3.37 and 2 at 3.49 Å)", "Sn1": "6 Au (2 at 2.87, 2 at 2.97 and 2 at 3.30 Å), 2 Sn at 3.28 Å and 4 Nd at 3.36 Å [cuboctahedron]", "Sn2": "5 Au (2 at 2.76, 1 at 2.84 and 2 at 2.96 Å), 1 Sn at 3.28 Å and 4 Nd (2 at 3.39, 1 at 3.47 and 1 at 3.80 Å) [3 more Sn at 3.74 to 3.81 Å]", "Sn3": "5 Au at 2.66 to 2.79 Å and 4 Nd (2 at 3.36 and 2 at 3.40 Å) [1 more Nd at 3.87 Å]"}, "lowest_mixture_of_other_formulas": [{"formula": "NdAuSn", "space_group": "F-43m", "share_of_atoms": 0.482, "formation_energy_eV_per_atom": -0.951, "structure_is_by_analogy": true}, {"formula": "AuSn", "space_group": "P6_3/mmc", "share_of_atoms": 0.286, "formation_energy_eV_per_atom": -0.13, "structure_is_from": "the Materials Project"}, {"formula": "Nd3Au7Sn3", "space_group": "P6_3/m", "share_of_atoms": 0.232, "formation_energy_eV_per_atom": -0.715, "structure_is_by_analogy": true}], "energy_above_that_mixture_meV_per_atom": 6}, "notes_on_the_results": {"notes": ["No lower state came from starting with parallel spins."]}, "run_times": {"relaxation_and_ground_state": ["The learned potential PET-OMat, first guess at the structure, which DFT may not use (28 atoms): 10 s on 4 vCPUs (Intel Xeon).", "Our DFT code, r²SCAN single point (28 atoms, 16 k-points, spin-polarised): 65 s on 4 vCPUs (Intel Xeon).", "Our DFT code, r²SCAN single point, 4 runs (28 atoms): from 15 s (60 k-points, spin-polarised, light settings) to 44 s (144 k-points) on 16 vCPUs, summing to 1.9 min.", "Our DFT code, r²SCAN relaxation (28 atoms, 72 k-points, 7 steps): 78 s on 16 vCPUs (Intel Xeon).", "Our DFT code, r²SCAN single point with band energies (28 atoms, 72 k-points, bands at 102 k-points): 1.8 min on 16 vCPUs (Intel Xeon)."]}}